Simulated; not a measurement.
{"material": "amorphous SiO₂/largely crystalline HfO₂ with an oxide layer of Na", "family": "dipole layers between amorphous silica and largely crystalline hafnia", "design": {"dopant": "Na", "codopant": null, "share": 50}, "added_cations_1e14_per_cm2": {"Na": 7.26}, "method": "Learned potentials made this structure. NEP89 quenched the two films, and PET-MAD relaxed them, and then, with every mass set to 25 u, melted the middle of the stack at 5000 K, held it at 3200 K for 4.5 ps, cooled it to 1400 K in 9 ps and then to 100 K, and relaxed it. r²SCAN at 500 eV (PAW, Γ point, dipole correction) then relaxed it for up to 12 steps, towards 0.12 eV/Å. Atoms tagged 0 stayed where the potentials put them, and those tagged 2 moved as one body. The undoped stacks' and crystalline oxides' values were calculated beforehand in the DFT code, with the same PAW files. A threshold shift is the vacuum step of a blank, which is the same stack with a layer of HfO₂, less this stack's.", "check_against_measurements": "This method missed its check: for six elements, differences between mean shifts were 0.32 V off, where 0.25 was allowed and predicting no change gives 0.44. That supports a large change's direction, and not its size. The other quantities are unchecked. No measured shift was compared for Na.", "limits": "There is no silicon channel, gate metal or fixed charge, and the layer was put at the interface by hand. The potentials have no explicit long-range electrostatics. PET-MAD's energies favour large dipoles more than r²SCAN's do, so it probably exaggerates differences between layers. The slab's free faces can set its gap. The melt's height is fixed by an assumed volume for each oxide, which the added thickness mostly repeats.", "note": "This is one small glass. Its step scatters from glass to glass by 0.6 to 1.2 V, depending on the layer, so only the mean of many is a prediction. A state's shares are as the DFT code divides it among the atoms, and another division would give other shares.", "zero_of_the_shifts": "The blank only adds HfO₂ to HfO₂, which should shift nothing, yet its vacuum step lies 0.26 ± 0.05 V from that of the stack with no layer, for an unknown cause. So the zero of these shifts is unsure by about that much, and those from the blank were mostly more negative than the measured ones.", "threshold_shift_of_all_cells_V": {"mean": -1.595, "standard_error": 0.097, "cells": 127, "mean_from_the_stack_with_no_layer": -1.33}, "r2SCAN": {"vacuum_step_hafnia_less_silica_eV": 2.326, "slab_gap_eV": 1.548, "highest_filled_state_shares": {"O": 0.92, "Si": 0.0, "Hf": 0.04, "Na": 0.04}, "lowest_empty_state_shares": {"O": 0.64, "Si": 0.3, "Hf": 0.0, "Na": 0.06}, "threshold_shift_V": -3.21, "largest_force_left_eV_per_angstrom": 0.347, "dopants": {"Na": {"effective_coordination_number": 3.4, "oxygen_bond_angstrom": 2.303, "share_of_its_oxygens_on_Si": 0.3, "share_of_its_oxygens_on_Hf": 0.7}}, "Si_O_Si_bridges": 47, "oxygens_on_one_Si": 2, "O_O_bonds": 0}, "structure_from_the_learned_potentials": {"cell_angstrom": [10.5, 10.5, 28.0], "elements": "O Si O O O O Si O O O Si O O Si O O Si Si Si O O Si O O O Si Si O Si O O O Si O O Si Si O O Si O Si O Si O O O O Si Si O O Si O O Si O O Si O O O O O O O Si O O O Si O O O Hf O O O O O Hf O O Hf O O Hf O O O Hf O O O Hf O O O Hf O Hf O O O O O O O O O O O Hf O O Hf Hf Hf O O Hf O O Hf Hf Hf Hf Hf Hf Hf O O O Hf Hf Hf O O O O O O Hf O Na Na O Na Na O Na Na Na O O Na", "tags": "010010001011001101110100101100110100100110001000000100100001011101101111112212221112112212212112212111222112122222112122222121222111111121111212111111111111", "positions_angstrom": [[7.891, 5.193, 6.284], [9.366, 1.744, 10.348], [6.822, 0.282, 8.014], [1.609, 0.13, 7.965], [1.757, 2.133, 10.178], [0.536, 1.276, 5.843], [8.693, 3.921, 6.948], [8.406, 7.182, 7.986], [3.519, 9.066, 11.839], [0.491, 7.145, 7.878], [8.79, 4.632, 10.064], [7.802, 1.717, 9.865], [2.058, 3.404, 5.334], [9.74, 7.282, 8.924], [9.564, 6.092, 10.098], [7.108, 8.875, 9.823], [4.563, 2.6, 8.223], [2.421, 7.964, 11.382], [3.453, 5.193, 12.714], [7.212, 4.702, 10.581], [5.439, 8.671, 7.718], [10.013, 9.305, 11.164], [3.94, 5.146, 5.196], [1.858, 6.798, 5.605], [2.558, 4.863, 9.515], [4.308, 0.776, 5.894], [5.966, 5.726, 10.955], [0.943, 8.676, 11.674], [6.03, 9.64, 8.868], [7.02, 7.79, 5.811], [6.09, 9.386, 12.186], [4.6, 0.982, 12.38], [7.302, 1.797, 8.28], [9.874, 8.723, 9.656], [4.41, 7.724, 5.45], [0.564, 7.515, 6.282], [7.185, 8.507, 11.392], [9.622, 7.086, 5.654], [4.414, 2.258, 5.146], [2.722, 3.465, 10.354], [9.822, 0.458, 11.283], [1.221, 1.483, 8.767], [6.127, 2.892, 8.321], [3.434, 6.524, 5.932], [5.025, 5.086, 12.118], [3.928, 3.719, 7.268], [5.436, 10.142, 5.537], [4.317, 1.161, 7.486], [8.194, 6.815, 6.405], [3.628, 3.622, 5.68], [8.135, 2.38, 6.996], [2.668, 6.608, 12.262], [0.884, 2.815, 6.264], [3.536, 6.479, 7.542], [10.122, 1.419, 8.966], [1.424, 10.497, 6.343], [8.848, 4.271, 8.509], [2.868, 0.084, 5.606], [5.616, 8.594, 6.101], [9.492, 3.329, 10.85], [0.703, 9.109, 6.024], [6.758, 6.972, 11.591], [2.759, 3.911, 11.906], [4.954, 10.255, 9.93], [10.112, 3.799, 6.175], [4.113, 2.808, 9.771], [3.416, 6.211, 9.122], [1.507, 2.741, 7.78], [4.959, 6.073, 9.728], [8.696, 8.748, 11.997], [4.724, 10.156, 11.566], [2.677, 7.49, 9.843], [1.549, 0.927, 17.233], [6.601, 8.581, 18.73], [10.126, 0.582, 21.325], [8.378, 9.966, 21.038], [10.198, 0.849, 19.153], [6.626, 9.644, 22.85], [8.377, 7.242, 20.846], [8.374, 1.993, 20.839], [9.937, 4.66, 17.205], [4.87, 6.091, 17.208], [10.048, 3.328, 18.762], [4.875, 8.497, 22.427], [10.192, 6.085, 19.046], [10.147, 8.591, 18.797], [1.375, 8.498, 22.431], [1.375, 4.72, 21.041], [8.091, 3.528, 17.109], [4.875, 9.967, 21.035], [8.375, 3.244, 22.425], [6.558, 3.394, 19.097], [8.376, 4.718, 21.038], [1.667, 6.179, 16.992], [8.431, 7.526, 18.589], [3.127, 1.951, 22.794], [3.13, 7.203, 22.803], [8.274, 6.039, 17.191], [6.626, 5.831, 21.329], [3.139, 0.823, 19.252], [10.195, 10.158, 17.259], [10.121, 0.239, 15.403], [4.873, 4.719, 21.039], [6.622, 7.203, 22.798], [6.625, 1.952, 22.792], [3.113, 6.047, 19.195], [3.332, 5.137, 14.273], [4.872, 7.244, 20.843], [6.684, 0.192, 15.353], [4.873, 1.993, 20.838], [10.122, 1.95, 22.797], [1.375, 9.968, 21.038], [3.125, 0.582, 21.323], [1.372, 7.246, 20.848], [3.14, 8.575, 19.033], [8.318, 2.221, 18.768], [8.377, 8.496, 22.429], [3.139, 4.764, 17.637], [3.124, 9.644, 22.851], [1.372, 1.995, 20.841], [4.874, 3.244, 22.424], [10.127, 9.643, 22.854], [10.123, 7.201, 22.807], [1.34, 7.43, 18.617], [10.125, 5.834, 21.332], [1.354, 2.249, 18.736], [1.374, 3.246, 22.427], [6.627, 0.581, 21.323], [3.124, 5.834, 21.331], [6.682, 10.153, 17.262], [8.405, 8.87, 16.961], [3.16, 3.342, 19.071], [6.553, 0.838, 19.136], [6.566, 4.818, 17.667], [4.889, 7.516, 18.681], [4.865, 2.186, 18.747], [6.625, 4.392, 22.852], [6.581, 6.101, 19.216], [4.732, 0.858, 17.214], [4.889, 3.593, 17.111], [4.659, 8.831, 16.898], [10.125, 4.391, 22.854], [3.106, 10.044, 17.654], [3.123, 4.392, 22.854], [8.566, 1.974, 15.397], [0.922, 2.158, 15.39], [8.371, 0.858, 17.363], [8.507, 9.436, 14.671], [1.128, 5.498, 14.728], [10.104, 4.098, 15.373], [5.093, 9.736, 14.361], [5.831, 2.56, 11.318], [5.216, 2.066, 15.415], [1.488, 8.895, 17.071], [1.503, 3.639, 17.192], [3.532, 7.111, 15.681]]}, "structure_after_r2SCAN": {"cell_angstrom": [10.5, 10.5, 28.0], "elements": "O Si O O O O Si O O O Si O O Si O O Si Si Si O O Si O O O Si Si O Si O O O Si O O Si Si O O Si O Si O Si O O O O Si Si O O Si O O Si O O Si O O O O O O O Si O O O Si O O O Hf O O O O O Hf O O Hf O O Hf O O O Hf O O O Hf O O O Hf O Hf O O O O O O O O O O O Hf O O Hf Hf Hf O O Hf O O Hf Hf Hf Hf Hf Hf Hf O O O Hf Hf Hf O O O O O O Hf O Na Na O Na Na O Na Na Na O O Na", "tags": "010010001011001101110100101100110100100110001000000100100001011101101111112212221112112212212112212111222112122222112122222121222111111121111212111111111111", "positions_angstrom": [[7.891, 5.193, 6.284], [9.37, 1.733, 10.352], [6.822, 0.282, 8.014], [1.609, 0.13, 7.965], [1.763, 2.123, 10.163], [0.536, 1.276, 5.843], [8.693, 3.921, 6.948], [8.406, 7.182, 7.986], [3.59, 9.064, 11.823], [0.491, 7.145, 7.878], [8.821, 4.638, 10.064], [7.816, 1.729, 9.85], [2.058, 3.404, 5.334], [9.74, 7.282, 8.924], [9.612, 6.086, 10.079], [7.112, 8.829, 9.781], [4.563, 2.6, 8.223], [2.492, 7.979, 11.37], [3.477, 5.149, 12.628], [7.261, 4.787, 10.57], [5.439, 8.671, 7.718], [10.044, 9.271, 11.163], [3.94, 5.146, 5.196], [1.858, 6.798, 5.605], [2.585, 4.876, 9.499], [4.308, 0.776, 5.894], [5.977, 5.759, 10.922], [0.999, 8.669, 11.62], [6.03, 9.64, 8.868], [7.02, 7.79, 5.811], [6.181, 9.548, 12.116], [4.54, 1.076, 12.294], [7.302, 1.797, 8.28], [9.897, 8.727, 9.63], [4.41, 7.724, 5.45], [0.564, 7.515, 6.282], [7.179, 8.55, 11.378], [9.622, 7.086, 5.654], [4.414, 2.258, 5.146], [2.721, 3.461, 10.325], [9.823, 0.433, 11.265], [1.221, 1.483, 8.767], [6.127, 2.892, 8.321], [3.434, 6.524, 5.932], [5.031, 4.995, 11.995], [3.928, 3.719, 7.268], [5.436, 10.142, 5.537], [4.317, 1.161, 7.486], [8.194, 6.815, 6.405], [3.628, 3.622, 5.68], [8.135, 2.38, 6.996], [2.811, 6.599, 12.181], [0.884, 2.815, 6.264], [3.536, 6.479, 7.542], [10.124, 1.423, 8.958], [1.424, 10.497, 6.343], [8.848, 4.271, 8.509], [2.868, 0.084, 5.606], [5.616, 8.594, 6.101], [9.511, 3.327, 10.835], [0.703, 9.109, 6.024], [6.629, 7.041, 11.655], [2.694, 3.901, 11.865], [4.952, 10.257, 9.908], [10.112, 3.799, 6.175], [4.108, 2.808, 9.756], [3.44, 6.231, 9.127], [1.507, 2.741, 7.78], [5.0, 6.1, 9.67], [8.722, 8.655, 11.923], [4.758, 10.207, 11.586], [2.713, 7.523, 9.812], [1.524, -0.368, 17.029], [6.55, 7.379, 18.484], [10.108, -0.614, 21.099], [8.36, 8.77, 20.812], [10.163, -0.326, 18.896], [6.608, 8.448, 22.624], [8.359, 6.046, 20.62], [8.356, 0.796, 20.612], [9.972, 3.53, 16.939], [4.829, 4.84, 17.004], [10.12, 2.141, 18.406], [4.857, 7.3, 22.201], [10.105, 4.889, 18.872], [10.112, 7.402, 18.633], [1.357, 7.302, 22.204], [1.356, 3.523, 20.814], [8.055, 2.309, 16.868], [4.857, 8.771, 20.809], [8.357, 2.047, 22.198], [6.56, 2.196, 18.882], [8.358, 3.521, 20.812], [1.386, 4.823, 16.852], [8.396, 6.283, 18.398], [3.108, 0.755, 22.568], [3.112, 6.006, 22.577], [8.286, 4.827, 16.945], [6.607, 4.635, 21.103], [3.126, -0.347, 19.015], [10.169, 8.915, 17.083], [10.148, -1.038, 15.188], [4.855, 3.523, 20.813], [6.604, 6.007, 22.572], [6.606, 0.755, 22.566], [3.065, 4.873, 18.937], [3.438, 4.969, 14.163], [4.854, 6.047, 20.617], [6.568, -1.321, 15.098], [4.855, 0.796, 20.612], [10.104, 0.754, 22.571], [1.357, 8.772, 20.812], [3.107, -0.614, 21.097], [1.354, 6.049, 20.622], [3.112, 7.385, 18.861], [8.338, 1.023, 18.517], [8.359, 7.299, 22.203], [3.17, 3.504, 17.445], [3.106, 8.448, 22.624], [1.354, 0.799, 20.614], [4.856, 2.047, 22.198], [10.109, 8.446, 22.628], [10.105, 6.004, 22.58], [1.259, 6.199, 18.474], [10.107, 4.637, 21.106], [1.385, 1.025, 18.481], [1.356, 2.05, 22.2], [6.609, -0.616, 21.096], [3.106, 4.638, 21.105], [6.677, 8.918, 17.086], [8.419, 7.624, 16.78], [3.168, 2.162, 18.883], [6.581, -0.353, 18.906], [6.559, 3.584, 17.445], [4.84, 6.279, 18.461], [4.885, 0.965, 18.536], [6.606, 3.196, 22.626], [6.593, 4.909, 18.967], [4.771, -0.421, 17.043], [4.883, 2.33, 16.875], [4.545, 7.532, 16.685], [10.106, 3.195, 22.628], [3.094, 8.814, 17.479], [3.105, 3.196, 22.628], [8.626, 0.796, 15.2], [0.93, 0.814, 15.22], [8.342, -0.351, 17.084], [8.527, 8.181, 14.574], [1.468, 3.814, 14.653], [10.09, 2.826, 15.141], [5.235, 7.53, 14.489], [5.789, 2.698, 11.567], [5.223, 0.62, 15.108], [1.47, 7.597, 16.889], [1.702, 2.283, 16.793], [2.894, 6.218, 15.83]]}, "run_times": ["melt and quench of 2 cells with the learned potential PET-MAD, 64 runs (156 atoms): 2,113 to 5,849 s each on 4 vCPUs (AMD EPYC, Intel Xeon).", "r²SCAN relaxation, 127 runs (156 atoms): 108 to 734 s each on 16 vCPUs (AMD EPYC, Intel Xeon).", "HSE06 single point, 4 runs (156 atoms): 373 to 751 s each on 16 vCPUs (AMD EPYC, Intel Xeon)."]}